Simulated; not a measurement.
{"formula": "TlInAs2O7", "space_group": "P-1", "property": "Bader charges", "method": {"name": "r²SCAN, with Bader's analysis of the density", "program": "our DFT code", "known_error": "In our tests on over 100 crystals, our DFT code's and VASP's mean charges of an element differed by 0.01 e in the median, and by about 0.3 e at most, in perchlorates, where our DFT code's match a calculation with all the electrons."}, "notes": ["A Bader charge is not an oxidation state: in a salt it's usually smaller, and in an alloy it also counts how the atoms share the space.", "Our own script averages the atoms' charges, and gives any maximum of the density on a bond between two like atoms of a non-metal or metalloid to those atoms.", "The values leave out spin–orbit coupling.", "The remaining notes are on the crystal's structure and ground state.", "The gap in r²SCAN is typically 20 to 30% too narrow, by our tests."], "values": {"mean_charges_e": {"Tl": 0.85, "In": 2.1, "As": 2.83, "O": -1.23}, "mean_basin_volumes_Å3": {"Tl": 30.5, "In": 11.6, "As": 7.9, "O": 16.0}}, "structure": {"cell": {"a": 7.842, "b": 8.641, "c": 10.551, "alpha": 88.75, "beta": 89.97, "gamma": 74.35}, "sites": [["Tl", "2i", 0.1529, 0.4599, 0.1783], ["Tl", "2i", 0.1811, 0.9406, 0.3188], ["In", "2i", 0.2358, 0.2309, 0.6015], ["In", "2i", 0.2378, 0.7383, 0.9053], ["As", "2i", 0.1269, 0.6691, 0.6017], ["As", "2i", 0.1572, 0.1486, 0.9267], ["As", "2i", 0.4325, 0.3271, 0.8579], ["As", "2i", 0.4496, 0.7974, 0.6323], ["O", "2i", 0.0081, 0.2866, 0.0079], ["O", "2i", 0.0104, 0.7807, 0.4823], ["O", "2i", 0.0756, 0.7776, 0.7339], ["O", "2i", 0.1069, 0.1739, 0.7719], ["O", "2i", 0.1025, 0.485, 0.6176], ["O", "2i", 0.1882, 0.9648, 0.9883], ["O", "2i", 0.2653, 0.4926, 0.8691], ["O", "2i", 0.3306, 0.9734, 0.5717], ["O", "2i", 0.3411, 0.2612, 0.4187], ["O", "2i", 0.3502, 0.6541, 0.5682], ["O", "2i", 0.3642, 0.1858, 0.9537], ["O", "2i", 0.3757, 0.6588, 0.0833], ["O", "2i", 0.4522, 0.7728, 0.7903], ["O", "2i", 0.4571, 0.2544, 0.7107]], "relaxed_in": "r²SCAN", "starting_structure": "a calculated one from the Materials Project"}, "ground_state": {"method": "r²SCAN", "program": "our DFT code", "energy_above_hull_meV_per_atom": 0, "magnetic_order": "none"}, "run_times": {"this_property": ["Our DFT code, r²SCAN single point with Bader charges (44 atoms, 60 k-points): 36 s on 16 vCPUs (AMD EPYC)."]}}